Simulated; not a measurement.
{"series": "cyclo[C(CH)CCHCHCH]* → cyclo[CCCHCHCH]* + CH*, on the clean faces of conductors", "what_changes": "the face", "about": "These values are gathered from the members' own records, and the series may have further members that aren't given here. A pair of members is compared in the methods that have both. The methods disagree on it if two put it in opposite orders, each by more than any stated margin, and it's otherwise too close to tell if one is within that margin. Signs are counted likewise. A percentage is null where the mean size is within the margin. Agreement between methods doesn't show that they're right.", "quantities": [{"quantity": "the reaction's energy, in eV", "methods_and_checks": ["Plane-wave PAW DFT. rev-vdW-DF2 made the structures and vibrations, from starts that learned potentials proposed, and r²SCAN+rVV10, optB88-vdW and RPBE are single points on those structures. optB88-vdW is close kin to rev-vdW-DF2, so their agreement shows little, and RPBE has no dispersion, so it binds large fragments too weakly. A star marks what is adsorbed. Each fragment is alone in its cell on a clean face, where a film that grows is crowded and rough. Energies are electronic, with no zero-point energy unless they say so. Against 9 binding energies of H, O and small molecules on Ru, Rh and Ir, derived from measurements, the mean absolute error was 0.33 eV (29% of the mean size) in rev-vdW-DF2, 0.49 (43%) in r²SCAN+rVV10, 0.33 (29%) in optB88-vdW and 0.29 (25%) in RPBE. In rev-vdW-DF2, all of them were too strong. RPBE's error is mostly that of NH₃ and two alkanes, which it binds too weakly or not at all. In rev-vdW-DF2, 7 differences between them of over 0.2 eV (0.61 on average) were 25% off, and 100% had the right sign. So rev-vdW-DF2 missed our pass mark (0.2 eV and 25%, with differences under 50% off and 85% right in sign). Trends between faces are barely tested. No measured case had a halogen, a precursor or a large ligand, or was on Mo or a compound."], "members": [{"member": "Al₃Sc(111)", "rev-vdW-DF2": 0.12, "r²SCAN+rVV10": 0.04, "optB88-vdW": 0.04, "RPBE": 0.31}, {"member": "ZrSi₂(021)", "rev-vdW-DF2": 0.1, "r²SCAN+rVV10": 0.04, "optB88-vdW": 0.13, "RPBE": 0.09}], "agreement": {"margin": 0.05, "all methods but RPBE": {"on_each_member's_sign": {"agree": 0, "disagree": 0, "too_close_to_tell": 2}, "on_each_pair's_order": {"agree": 0, "disagree": 0, "too_close_to_tell": 1}}, "all methods": {"on_each_member's_sign": {"agree": 0, "disagree": 0, "too_close_to_tell": 2}, "on_each_pair's_order": {"agree": 0, "disagree": 1}}, "r²SCAN+rVV10 against rev-vdW-DF2": {"on_each_member's_sign": {"agree": 0, "disagree": 0, "too_close_to_tell": 2}, "on_each_pair's_order": {"agree": 0, "disagree": 0, "too_close_to_tell": 1}, "mean_difference": -0.07, "mean_absolute_difference_as_percent_of_the_mean_size": 63.6, "mean_absolute_difference_in_changes_between_members_as_percent_of_their_mean_size": null}, "optB88-vdW against rev-vdW-DF2": {"on_each_member's_sign": {"agree": 1, "disagree": 0, "too_close_to_tell": 1}, "on_each_pair's_order": {"agree": 0, "disagree": 0, "too_close_to_tell": 1}, "mean_difference": -0.025, "mean_absolute_difference_as_percent_of_the_mean_size": 50.0, "mean_absolute_difference_in_changes_between_members_as_percent_of_their_mean_size": null}, "RPBE against rev-vdW-DF2": {"on_each_member's_sign": {"agree": 2, "disagree": 0}, "on_each_pair's_order": {"agree": 0, "disagree": 0, "too_close_to_tell": 1}, "mean_difference": 0.09, "mean_absolute_difference_as_percent_of_the_mean_size": 90.9, "mean_absolute_difference_in_changes_between_members_as_percent_of_their_mean_size": null}}}, {"quantity": "the barrier, as the rise from the reactants to the highest of them, the top and the products, in eV", "methods_and_checks": ["Plane-wave PAW DFT. rev-vdW-DF2 made the structures and vibrations, from starts that learned potentials proposed, and r²SCAN+rVV10, optB88-vdW and RPBE are single points on those structures. optB88-vdW is close kin to rev-vdW-DF2, so their agreement shows little, and RPBE has no dispersion, so it binds large fragments too weakly. A star marks what is adsorbed. Each fragment is alone in its cell on a clean face, where a film that grows is crowded and rough. Energies are electronic, with no zero-point energy unless they say so. Against 15 barriers of small molecules on Ru, Rh, Ir and NiAl, derived from measurements (three are those of functionals that match molecular beams, one of them RPBE), the mean absolute error was 0.41 eV (46% of the mean size) in rev-vdW-DF2, 0.50 (55%) in r²SCAN+rVV10, 0.35 (39%) in optB88-vdW and 0.16 (18%) in RPBE. On average rev-vdW-DF2 put the 7 from the gas 0.56 eV (77%) too low, the 5 splittings on the surface 0.29 eV (31%) too low and the 3 recombinations 0.28 eV (22%) too high. In rev-vdW-DF2, 29 differences between them of over 0.2 eV (0.87 on average) were 58% off, and 86% had the right sign. So rev-vdW-DF2 missed our pass mark (0.2 eV and 25%, with differences under 50% off and 85% right in sign). RPBE met it. Trends between faces are barely tested. No measured case had a halogen, a precursor or a large ligand, or was on Mo or a silicide."], "members": [{"member": "Al₃Sc(111)", "rev-vdW-DF2": 1.13, "r²SCAN+rVV10": 1.21, "optB88-vdW": 1.1, "RPBE": 1.29}, {"member": "ZrSi₂(021)", "rev-vdW-DF2": 1.98, "r²SCAN+rVV10": 2.1, "optB88-vdW": 2.02, "RPBE": 1.97}], "agreement": {"margin": 0.05, "all methods but RPBE": {"on_each_member's_sign": {"agree": 2, "disagree": 0}, "on_each_pair's_order": {"agree": 1, "disagree": 0}}, "all methods": {"on_each_member's_sign": {"agree": 2, "disagree": 0}, "on_each_pair's_order": {"agree": 1, "disagree": 0}}, "r²SCAN+rVV10 against rev-vdW-DF2": {"on_each_member's_sign": {"agree": 2, "disagree": 0}, "on_each_pair's_order": {"agree": 1, "disagree": 0}, "mean_difference": 0.1, "mean_absolute_difference_as_percent_of_the_mean_size": 6.4, "mean_absolute_difference_in_changes_between_members_as_percent_of_their_mean_size": 4.7}, "optB88-vdW against rev-vdW-DF2": {"on_each_member's_sign": {"agree": 2, "disagree": 0}, "on_each_pair's_order": {"agree": 1, "disagree": 0}, "mean_difference": 0.005, "mean_absolute_difference_as_percent_of_the_mean_size": 2.3, "mean_absolute_difference_in_changes_between_members_as_percent_of_their_mean_size": 8.2}, "RPBE against rev-vdW-DF2": {"on_each_member's_sign": {"agree": 2, "disagree": 0}, "on_each_pair's_order": {"agree": 1, "disagree": 0}, "mean_difference": 0.075, "mean_absolute_difference_as_percent_of_the_mean_size": 5.5, "mean_absolute_difference_in_changes_between_members_as_percent_of_their_mean_size": 20.0}}}]}